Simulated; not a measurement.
{"formula": "MgMn2Se3", "space_group": "Immm", "property": "refractive index and optical absorption", "method": {"name": "r²SCAN by independent particles, moved to HSE06's gap, without excitons, local fields, phonons or spin–orbit coupling", "program": "dft", "known_error": "We have no test on magnets, and in our tests on 54 other crystals with direct gaps over 1.2 eV, it missed the refractive index measured below the gap by 3% on average."}, "notes": ["In a magnet one shift for all transitions is crude, and those within an ion's own shell, which colour many such crystals, are missing. Its magnetic order, with its orbitals, has less symmetry than the given structure, and so adds to any difference between polarisations. Domains, or warmth, would average that part out.", "The onsets share the error of HSE06's gap. In our tests on eight chalcogenides of divalent manganese, HSE06 missed the measured gap by 0.3 eV on average, and was about 1 eV too narrow in the one oxide.", "The remaining notes are on the crystal's structure and ground state.", "A non-collinear magnetic order, of which none was calculated, may be lower.", "r²SCAN can choose the wrong magnetic order, or give one to a crystal that really has none."], "caution": "Some of these results are doubtful; see the notes after them.", "structure": {"cell": {"a": 3.851, "b": 5.444, "c": 11.544}, "sites": [["Mg", "2a", 0, 0, 0], ["Mn", "4i", 0, 0, 0.3334], ["Se", "2d", 0.5, 0, 0.5], ["Se", "4j", 0.5, 0, 0.1676]], "relaxed_in": "r²SCAN", "starting_structure": "a calculated one from the Alexandria database"}, "values": {"refractive_index_at_long_wavelengths": 2.69, "electronic_permittivity": 7.25, "refractive_index_at_589_nm": 2.9, "refractive_index_at_589_nm_by_polarisation": {"along a": 2.91, "along b": 2.92, "along c": 2.87}, "birefringence_at_long_wavelengths": 0.038, "birefringence_at_589_nm": 0.064, "abbe_number": null, "onset_of_direct_absorption_at_1_per_μm_eV": 2.88, "onset_above_band_gap_eV": 0.51, "onset_of_direct_absorption_at_10_per_μm_eV": 3.16, "direct_absorption_at_589_nm_per_μm": 0, "efficiency_of_an_ideal_solar_cell_0.5_μm_thick_by_direct_absorption_percent": 6.7}, "ground_state": {"method": "r²SCAN", "program": "dft", "energy_above_hull_meV_per_atom": 36, "magnetic_order": "antiferromagnetic"}, "notes_on_the_results": {"notes": ["Every transition is moved up by 0.70 eV, which makes the least direct gap 2.47 eV, as in HSE06. The band gap in HSE06 is 2.37 eV, and without phonons nothing is absorbed between the two.", "The transition across r²SCAN's least direct gap is forbidden or nearly so: its Kane energy 2|p|²/m is under 0.01 eV. The first transition at that point whose mean Kane energy is 1 eV or more lies 0.69 eV higher.", "Direct absorption that is under 1 per μm, but can still matter in a thick piece, begins at the least direct gap of 2.47 eV.", "Some polarisation reaches 1 per μm at 2.67 eV, and at 3.18 eV all of them do, a spread of 0.51 eV. By axis, it is first reached at 2.67 eV along a, 3.05 eV along b and 3.05 eV along c.", "Up to 9 eV, the mean ε₂, smoothed by 0.1 eV, has a peak of 11 at 5.1 eV.", "The mean index rises by 0.2076 from 656 to 486 nm, for an Abbe number of 9.2, which doesn't count, since the crystal absorbs at or near those wavelengths.", "Sunlight (AM1.5G) offers 8.0 mA/cm² above the band gap of 2.37 eV, of which a film 500 nm thick on a mirror, with no reflection at its front, absorbs 3.6 by direct transitions. With only the radiative loss of a perfect absorber with that gap, a film's efficiency would be 6.7%.", "The order of its spins splits polarisations that the given structure makes alike, so the spread of the onsets is unsure, and the birefringence may owe something to that order.", "The remaining notes are on the crystal's structure and ground state.", "In its magnetic order, a distortion shifts atoms by up to 0.02 Å, which is averaged out in the structure that is given.", "Without a U, the gap in r²SCAN of a compound with moments on an open d shell can be several times too narrow."]}, "run_times": {"this_property": ["HSE06 single point with band energies (12 atoms, 36 k-points, bands at 5 k-points, spin-polarised): 29 s on 16 vCPUs (AMD EPYC).", "r²SCAN single point with independent-particle optics (12 atoms, 180 k-points, 45-point k-mesh for the optics, 155 bands, k·p interpolation between the k-points, spin-polarised): 91 s on 16 vCPUs (AMD EPYC).", "r²SCAN single point with independent-particle optics (12 atoms, 180 k-points, 1 k-point for the optics, 40 empty bands, spin-polarised): 35 s on 16 vCPUs (AMD EPYC).", "Together these used 41 vCPU-minutes."]}}